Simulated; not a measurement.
{"formula": "LaMg14Al", "space_group": "Amm2", "property": "relaxed structure and formation energy", "method": {"name": "r²SCAN", "program": "dft", "known_error": "On alloys and other crystals with few anions or none in our tests, it missed measured formation enthalpies by 0.05 eV per atom and volumes by 1.5% on average. Its competing phases and elements may have used any of our builds. Put on one zero, their energies agreed within 0.13 meV per atom in nine of ten, but about one magnetic run in fifty ended in another state."}, "notes": ["A learned potential took the relaxation's first steps, and DFT finished it. No distortion of lower symmetry was looked for, except any that an order of spins or orbitals brings, so the crystal may be unstable against one.", "The hull is built from a list of measured and predicted phases of these elements, in the same method. Most of those were relaxed by a learned potential and then loosely by DFT, which in a few left the potential's cell as it was.", "The states at the Fermi level are averaged over about 0.1 eV.", "A label such as Mg1 counts that element's sites, in the structure's order.", "The formation energy is relative to double hcp La, hcp Mg and fcc Al.", "The relaxed crystal is itself among the listed phases, one from the Materials Project."], "caution": "Some of these results are doubtful; see the notes after them.", "values": {"formation_energy_eV_per_atom": 0.002, "energy_above_hull_meV_per_atom": 81, "cohesive_energy_eV_per_atom": 1.96, "band_gap_eV": 0.0, "states_at_fermi_level_per_eV_per_atom": 0.4, "unenhanced_sommerfeld_coefficient_mJ_per_K2_per_mol_of_atoms": 0.94, "density_g_per_cm3": 2.23, "volume_Å3_per_atom": 23.56, "magnetic_order": "none", "dimensions_of_bonding": 3, "is_polar": true, "nearest_neighbours_Å": {"Mg–Al": 3.0, "Mg–Mg": 3.09, "La–Al": 3.2}, "neighbours": {"La": "2 Al at 3.20 Å and 10 Mg (2 at 3.24, 6 at 3.28 and 2 at 3.30 Å) [anticuboctahedron]", "Mg1": "12 Mg at 3.12 to 3.30 Å [anticuboctahedron]", "Mg2 and Mg6": "12 Mg at 3.09 to 3.35 Å [anticuboctahedron]", "Mg3": "1 Al at 3.08 Å and 11 Mg at 3.13 to 3.35 Å [anticuboctahedron]", "Mg4": "11 Mg at 3.09 to 3.35 Å and 1 La at 3.24 Å [anticuboctahedron]", "Mg5": "1 Al at 3.00 Å, 8 Mg at 3.10 to 3.29 Å and 2 La at 3.28 and 3.30 Å", "Mg7": "10 Mg at 3.13 to 3.35 Å, 1 Al at 3.19 Å and 1 La at 3.28 Å [anticuboctahedron]", "Al": "8 Mg (2 at 3.00, 2 at 3.08 and 4 at 3.19 Å) and 2 La at 3.20 Å"}, "lowest_mixture_of_other_formulas": [{"formula": "Mg", "share_of_atoms": 0.5}, {"formula": "LaMg12", "space_group": "I4/mmm", "share_of_atoms": 0.406, "formation_energy_eV_per_atom": -0.069, "structure_is_from": "the Materials Project"}, {"formula": "LaAl2", "space_group": "Fd-3m", "share_of_atoms": 0.094, "formation_energy_eV_per_atom": -0.541, "structure_is_from": "the Materials Project"}], "energy_above_that_mixture_meV_per_atom": 81}, "structure": {"cell": {"a": 10.283, "b": 6.374, "c": 11.501}, "sites": [["La", "2a", 0, 0, 0], ["Mg", "2b", 0.5, 0, 0.0117], ["Mg", "2b", 0.5, 0, 0.5098], ["Mg", "4c", 0.2308, 0, 0.3553], ["Mg", "4c", 0.2618, 0, 0.8437], ["Mg", "4d", 0, 0.2434, 0.7492], ["Mg", "4e", 0.5, 0.243, 0.2624], ["Mg", "8f", 0.2556, 0.249, 0.5999], ["Al", "2a", 0, 0, 0.5257]], "relaxed_in": "r²SCAN", "before_relaxation": {"source": "a calculated one from the Alexandria database", "space_group": "Amm2", "cell": {"a": 10.455, "b": 6.391, "c": 11.424}, "sites": [["La", "2a", 0, 0, 0], ["Mg", "2b", 0.5, 0, 0.0099], ["Mg", "2b", 0.5, 0, 0.5074], ["Mg", "4c", 0.2296, 0, 0.3511], ["Mg", "4c", 0.2591, 0, 0.8418], ["Mg", "4d", 0, 0.2425, 0.7484], ["Mg", "4e", 0.5, 0.2445, 0.2602], ["Mg", "8f", 0.2543, 0.2491, 0.5957], ["Al", "2a", 0, 0, 0.5205]]}}, "notes_on_the_results": {"notes": ["Learned potentials relaxed some other structures of this formula and put them higher, and DFT didn't calculate them, so one may still be lower. The nearest is in space group P-6m2, and is estimated to lie about 30 meV per atom higher.", "No moments survive from a start with parallel spins."]}, "run_times": {"relaxation_and_ground_state": ["The learned potential PET-MAD, first guess at the structure, which DFT may not use (16 atoms): 15 s on 4 vCPUs (AMD EPYC).", "r²SCAN single point, 2 runs (16 atoms): 19 s (108 k-points, light settings) and 33 s (24 k-points, spin-polarised) on 4 vCPUs (Intel Xeon).", "r²SCAN single point, 2 runs (16 atoms): 13 s (108 k-points, spin-polarised, light settings) and 34 s (648 k-points) on 16 vCPUs (Intel Xeon).", "r²SCAN relaxation, 2 runs (16 atoms, 5 steps): 13 s (108 k-points) and 65 s (648 k-points) on 16 vCPUs.", "r²SCAN single point with band energies (16 atoms, 120 k-points, bands at 134 k-points): 13 s on 16 vCPUs (AMD EPYC).", "Together these used 41 vCPU-minutes."]}}